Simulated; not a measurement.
{"formula": "Na3Sn4Cl12", "space_group": "Im-3", "property": "Mössbauer parameters", "of": {"nucleus": "119Sn"}, "method": {"name": "r²SCAN+rVV10", "program": "dft", "known_error": "In our tests its isomer shifts missed 27 measured ones by 0.12 mm/s on average, and its splittings were typically a quarter off, and too large for tin(II)."}, "notes": ["The parameters are for atoms at rest. Velocities are for the γ ray of 23.87 keV. The splitting has the sign of eQVzz, for the excited level's tabulated quadrupole moment Q of −132 mb (Stone, IAEA, INDC(NDS)-0833, 2021).", "The isomer shift is against CaSnO₃ or SnO₂, from the density at the nucleus by a straight line that is fitted to the measured shifts of 27 sites. How well it ranks similar crystals hasn't been tested.", "Spin–orbit coupling is left out, which can move the gradients at and beside Sn. In our tests it moved some heavy elements' by next to nothing, and Bi's in Bi₂Se₃ by over half."], "caution": "The crystal's structure or ground state is in some doubt; see the notes after the results.", "structure": {"cell": {"a": 10.366}, "sites": [["Na", "6b", 0, 0.5, 0.5], ["Sn", "8c", 0.25, 0.25, 0.25], ["Cl", "24g", 0, 0.1875, 0.3124]], "relaxed_in": "r²SCAN+rVV10", "starting_structure": "a calculated one from the Alexandria database"}, "values": {"sites": {"Sn": {"isomer_shift_mm_per_s": 3.92, "quadrupole_splitting_mm_per_s": -0.15, "Vzz_1e21_V_per_m2": 1.79, "asymmetry": 0, "Vzz_axis": "along ⟨111⟩"}}}, "ground_state": {"method": "r²SCAN+rVV10", "program": "dft", "energy_above_hull_meV_per_atom": 105, "magnetic_order": "none"}, "notes_on_the_results": {"notes": ["By Löwdin's projections, Sn's valence shell holds 1.83 s and 1.39 p electrons, of which the p orbital along the axis of Vzz holds 0.45 electrons, and the two across it 0.47 each on average. These counts move charge from anions to cations, so they compare only between sites with like neighbours, and to about 0.03 electron. In our tests an imbalance of under 0.2 electron followed the gradient poorly. In a few test crystals an s electron was worth about +3.6 mm/s of shift, and a p electron −0.4.", "The remaining notes are on the crystal's structure and ground state.", "In our runs, under 1% of the halogen-rich crystals that began from a measured structure were metals without moments. So the real crystal may distort, split its valences or take moments, and have a gap, though HSE06 seldom opened one in such a metal's own structure."]}, "run_times": {"this_property": ["r²SCAN+rVV10 single point with electric field gradients, 2 runs (19 atoms): 15 s (6×6×6 k-mesh) and 18 s (7×7×7 k-mesh) on 16 vCPUs (Intel Xeon).", "r²SCAN+rVV10 single point (19 atoms, 6×6×6 k-mesh): 7 s on 16 vCPUs (AMD EPYC).", "Together these used 11 vCPU-minutes."]}}